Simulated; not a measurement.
{"formula": "CeMo2Si2C", "space_group": "P4/mmm", "property": "magnetic ordering temperature, exchange couplings and magnons", "method": {"name": "r²SCAN linear response, with a classical Monte Carlo", "program": "The DFT code and UppASD 6.0.2"}, "notes": ["The spins are turned slightly, with all the electrons free to relax, and the energy is mapped on E = −Σ J e·e over pairs of unit vectors, so a positive J favours parallel spins.", "The response is on a k-mesh of 432 points, with 132 empty bands and a smearing of 0.1 eV.", "The Curie–Weiss temperature is much rougher than an ordering temperature, and can have the wrong sign where couplings compete.", "The remaining notes are on the crystal's structure and ground state.", "r²SCAN leaves the 4f electron of trivalent Ce at the Fermi level, which can make an insulator a metal. A partly filled 4f shell has several states in r²SCAN, and a calculation can end in one that is up to 0.1 eV per atom above the lowest.", "r²SCAN can give a metal moments that are too large, or that the real one lacks, and can choose the wrong order."], "caution": "Some of these results are doubtful; see the notes after them.", "structure": {"cell": {"a": 4.218, "c": 5.357}, "sites": [["Ce", "1a", 0, 0, 0], ["Mo", "2e", 0, 0.5, 0.5], ["Si", "2h", 0.5, 0.5, 0.2215], ["C", "1b", 0, 0, 0.5]], "relaxed_in": "r²SCAN", "starting_structure": "a calculated one from the Materials Project"}, "values": {"neel_temperature_K": null}, "measured": ["Measurements find no magnetic order, down to 1.8 K, by heat capacity, on a polycrystal (Paramanik et al., arXiv:1303.2801, 2013)."], "ground_state": {"method": "r²SCAN", "program": "dft", "energy_above_hull_meV_per_atom": 0, "magnetic_order": "antiferromagnetic"}, "notes_on_the_results": {"notes": ["Because of the f moments of Ce, none of the figures below is given as a value.", "In this calculation it is a metal. Its spins are Ce 0.68 μB, with what they induce around them. Spin–orbit coupling is left out, and the functional describes the f moments of Ce badly, so what follows may be far from the truth.", "The chief couplings in meV, each with the first atom's number of such neighbours and how their spins lie: Ce–Ce −3.50 (4 at 4.22 Å, opposed), +6.89 (2 at 5.36 Å, parallel), +1.66 (4 at 5.97 Å, parallel), −1.44 (8 at 6.82 Å, opposed), +0.10 (8 at 8.02 Å, parallel).", "All of one atom's couplings add up to: Ce +48.1 meV. In such a sum each counts as positive where it favours this order. The model fades them out between 7 and 14 Å, and each sum is of the faded ones, though the chief couplings are given whole. In the model, parallel spins lie 26 meV per spin above this order, with the structure held.", "In the model this order is stable against every small turn, so no spiral, canting or other order lies lower.", "In a classical Monte Carlo (UppASD) it orders at 152 K, against 186 K in mean field. Moments this small change their size as they turn, which the model leaves out, so the temperatures may be wrong by a factor of two or more. The Curie–Weiss temperature is −17 K.", "Magnons, by UppASD's linear spin-wave theory without anisotropy: their band is 197 meV wide, and long waves travel at 63 km/s in the fastest direction and 46 in the slowest. The higher magnons would be broadened by the electrons' spin flips."]}, "run_times": {"this_property": ["r²SCAN single point (12 atoms, 5×5×5 k-mesh, spin-polarised, light settings): 19 s on 4 vCPUs (AMD EPYC).", "r²SCAN single point with exchange couplings (12 atoms, 432 k-points, spin-polarised): 8.7 min on 16 vCPUs (AMD EPYC).", "UppASD, classical Heisenberg Monte Carlo temperature scan with the model's ground state and spin waves (2 spins and 120 couplings per cell, supercells of some thousands of spins): 26 s on 16 vCPUs (AMD EPYC).", "Together these used 2.4 vCPU-hours."]}}